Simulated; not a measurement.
{"fragment": "Al(CH3CH(CH2)CH3)3", "formula": "AlC12H27", "covered_by": "Me-amd*, 3 in the cell, or 1.6 a nm²", "abbreviations": {"CH3CH(CH2)CH3": "isobutyl, C4H9", "Me-amd": "N,N'-dimethylacetamidinate, C4H9N2"}, "face": "θ-CuAl₂(001)", "about": "Part of a network of reactions for the thermal atomic layer deposition of CuAl2 on itself. The slab was cut from the crystal at rev-vdW-DF2's lattice (a = 6.044, c = 4.870 Å), and is 7.1 Å thick, with its lowest 55% of atoms held and Al outermost. In rev-vdW-DF2 it had the lowest surface energy of 29 endings of 9 low-index faces that aren't polar, each in its smallest cell, at chemical potentials midway between those of the film's equilibria with its two neighbouring solids. In rev-vdW-DF2's tests of this slab with Cl, CO and an adatom, a finer k-mesh than the energies' moved an energy of adsorption by up to 0.07 eV (5.8%), a wider cell (where the site was the same) by 0.02 eV (1.8%), and more held layers by 0.10 eV (8.0%), where the percentages are of those energies' mean size. The film is taken to be this form of the crystal, though it may grow in another, or be amorphous.", "method": "Plane-wave PAW DFT in our DFT code. rev-vdW-DF2 made the structures and vibrations, from starts that learned potentials proposed, and r²SCAN+rVV10, optB88-vdW and RPBE are single points on those structures. optB88-vdW is close kin to rev-vdW-DF2, so their agreement shows little. RPBE has no dispersion, so it binds large fragments too weakly, to the slab and to each other. A star marks what is adsorbed. Energies are electronic, with no zero-point energy unless they say so. PET-MAD ran with D3 dispersion. The slab is Al80Cu30, with its lowest 60 atoms held, in a cell of 1.83 nm² by 27.5 Å, with a dipole correction. Its k-mesh is 2×2 shifted for structures and 3×3 for energies, which are extrapolated from a Gaussian smearing of 0.2 eV. Each energy had a search for lower electronic states. rev-vdW-DF2's also tested for a magnet, and the other methods have spin only where it found one. In a bond or a structure the slab's atoms are marked (s) and the layer's (l), and z is from the slab's highest atom under the layer alone. Atoms count as bonded within 1.22 times the sum of their covalent radii plus 0.1 Å, and hollows of different stacking aren't told apart. Wavenumbers are with the slab held still, so by the reduced mass the stretch of a bond to one of its atoms is too low, by up to about half where that atom is much the lighter. The layer is held still too, so the stretch of a heavy atom's bond to one of its light atoms can be several times too low. The layer's copies are spectators, and whatever the equation names is added to them. Every structure has that same count, which stay whole on the slab but are arranged anew, and its energy is taken against the layer alone, as its own search arranged it, which needn't be the lowest way. What is added can squeeze the spectators into the rest of a small cell, which can cost more than on a wide face at this coverage. Only a metal atom that is added, bare or in a complex, may bond to spectators, and not if one of its ligands is their like. Any other bond to one counts as another species, and so as another step. Whether such a layer would form, or last at a process's temperature, isn't tested here.", "the_layer_alone_in_rev-vdW-DF2": {"copies_by_their_bonds": {"N to 1 Al (×2)": 3}}, "known_errors": ["Against 9 binding energies of H, O and small molecules on Ru, Rh and Ir, derived from measurements, the mean absolute error was 0.33 eV (29% of the mean size) in rev-vdW-DF2, 0.49 (43%) in r²SCAN+rVV10, 0.33 (29%) in optB88-vdW and 0.29 (25%) in RPBE. In rev-vdW-DF2, all of them were too strong. RPBE's error is mostly that of NH₃ and two alkanes, which it binds too weakly or not at all. In rev-vdW-DF2, 7 differences between them of over 0.2 eV (0.61 on average) were 25% off, and 100% had the right sign. So rev-vdW-DF2 missed our pass mark (0.2 eV and 25%, with differences under 50% off and 85% right in sign). Trends between faces are barely tested. No measured case had a halogen, a precursor or a large ligand, or was on Mo or a compound.", "In all 26 whole reactions that were checked against tabulated enthalpies (of metal halides, carbonyls and RuO₄), all four methods put the way from the gaseous precursor to the film too far uphill, by a mean 1.6 to 1.9 eV a molecule (47% to 57% of the mean size). Their spread doesn't show this error, and how it's shared among the steps is unknown.", "That check is of clean faces. Among spectators only two values were checked, water's binding among O on Ru and CO's barrier to burning among O on Rh (with 0.44 of a layer, against the measured 0.5), and the mean absolute error was 0.18 eV (20% of the mean size) in rev-vdW-DF2, 0.33 (37%) in r²SCAN+rVV10, 0.18 (21%) in optB88-vdW and 0.27 (30%) in RPBE. These are too few for a pass.", "A lower arrangement may exist. A fragment that is no step's reactant has seldom had such a start.", "Of 161 random states and tops on covered faces, a search twice as long from another seed found one lower by over 0.1 eV for 29 (18%), by 1.12 eV at most, and only a higher one for 25. It found one for 1 of the 2 that had none.", "In 14 random cases with no spin in the narrower cells, VASP's r²SCAN+rVV10 gave the saddles' heights over their two ends within 0.008 eV of this program's on average (1.0% of their mean size), and 0.04 eV at worst."], "search": "The learned potential PET-MAD relaxed 112 starts, and then 64 changes to the lowest. The starts brought the free molecule down onto the layer or into a hole in it, or took its poses from the clean face, so a lower form may lie behind a barrier. Some were set aside, as it broke up (10 starts). Another learned potential relaxed the lowest again. DFT relaxed 5 of the proposed structures.", "reaction": "Al(CH3CH(CH2)CH3)3(g) → Al(CH3CH(CH2)CH3)3*", "its_energy_eV": {"covered": {"rev-vdW-DF2": -1.47, "r²SCAN+rVV10": -1.38, "optB88-vdW": -1.83, "RPBE": 0.95, "range": "2.78 eV, 198% of their mean size (0.45 eV without RPBE)", "signs": "differ, but only by RPBE's"}}, "entrance": "PET-MAD pressed the molecule through the layer onto the slab and lifted it off in several ways, and DFT relaxed only the highest point of the lowest one or two, with the height of its centre held and springs that keep its bonds from stretching far, which can raise it. A point whose layer then moved by over 0.8 Å is passed over, so the easiest way in may be lower. It lay 4.7 Å from the slab, and at -0.32 eV against the free molecule in rev-vdW-DF2. So no clear barrier over the gas was seen, but the potential may hide one further in.", "in_rev-vdW-DF2": {"bonded": "Al to 2 Al; C to 1 Al", "bonds_to_the_slab_Å": {"Al1–Al(s)": [2.63, 2.89], "C15–Al(s)": [2.16]}, "own_bonds_Å": {"Al1–C2": 2.02, "C2–C5": 1.54, "C5–C7": 1.53, "C5–C11": 1.54, "Al1–C15": 2.4, "C15–C18": 1.55, "C18–C20": 1.53, "C18–C24": 1.53, "Al1–C28": 2.01, "C28–C31": 1.54, "C31–C33": 1.53, "C31–C37": 1.53}, "bader_charge_e": "not given, as its basins were doubtful", "work_function_eV": {"the_layer_alone": 2.56, "with_it": 2.92}, "wavenumbers_cm-1": "48 52 60 61 65 68 74 79 83 101 111 123 141 141 158 191 193 215 225 242 248 253 263 274 293 312 339 352 375 383 391 410 411 506 567 574 593 635 664 788 801 807 892 893 895 922 923 926 930 935 937 985 996 997 1033 1040 1053 1139 1142 1144 1146 1147 1165 1178 1188 1214 1282 1293 1295 1302 1309 1310 1334 1335 1336 1351 1353 1355 1364 1368 1391 1424 1425 1426 1430 1432 1433 1441 1442 1444 1445 1446 1449 2783 2793 2842 2851 2861 2868 2869 2901 2902 2912 2920 2921 2923 2937 2954 2961 2968 2975 2976 2978 2981 2988 2989 2990 2995 3000 3006", "to_the_nearest_spectators_Å": ["H16–H(l) 2.14", "H38–H(l) 2.15", "H25–H(l) 2.74"], "structure_Å": "Al1 0.00 0.00 2.28; C2 0.86 -1.73 2.86; H3 1.39 -2.12 1.96; H4 1.67 -1.41 3.54; C5 0.13 -2.91 3.52; H6 -0.70 -3.23 2.85; C7 -0.46 -2.52 4.88; H8 -0.97 -3.37 5.36; H9 0.34 -2.18 5.55; H10 -1.19 -1.70 4.79; C11 1.06 -4.12 3.69; H12 0.55 -4.98 4.14; H13 1.47 -4.44 2.71; H14 1.91 -3.85 4.34; C15 -2.35 -0.51 2.20; H16 -2.57 -1.58 2.07; H17 -1.76 -0.52 3.15; C18 -3.65 0.25 2.57; H19 -4.27 0.32 1.66; C20 -3.37 1.67 3.06; H21 -4.30 2.24 3.18; H22 -2.85 1.66 4.03; H23 -2.73 2.22 2.34; C24 -4.47 -0.53 3.61; H25 -4.77 -1.51 3.22; H26 -3.88 -0.68 4.54; H27 -5.39 0.02 3.88; C28 0.14 1.44 3.67; H29 0.29 0.94 4.65; H30 -0.80 2.01 3.76; C31 1.29 2.44 3.43; H32 1.09 2.97 2.48; C33 2.63 1.72 3.28; H34 2.59 0.94 2.51; H35 3.42 2.42 2.98; H36 2.93 1.25 4.24; C37 1.36 3.48 4.55; H38 2.11 4.26 4.35; H39 0.39 3.98 4.69; H40 1.62 3.00 5.51; Al(s) -1.92 -0.09 0.13; Al(s) 0.96 0.54 -0.11; H(l) -3.01 -3.48 2.96; H(l) 2.91 5.94 3.27; H(l) -7.49 -1.77 3.26"}, "notes": ["So that value says nothing of the layer's effect, and isn't given."], "run_times": ["a search for a fragment's layers with the learned potential PET-MAD (230 atoms): 6,052 s on 16 vCPUs (AMD EPYC).", "anneals by molecular dynamics, and relaxations with a learned potential, and not DFT (155 atoms): 140 s on one shared H100.", "relaxations with a learned potential, and not DFT, 2 runs (155 to 195 atoms): 2 to 4 s each on one shared H100.", "rev-vdW-DF2 relaxation of a slab in our DFT code, 10 runs (155 to 195 atoms): 174 to 746 s each on 16 vCPUs (AMD EPYC, Intel Xeon).", "rev-vdW-DF2 single point on a slab in our DFT code, with a search for lower electronic states, 4 runs (155 to 195 atoms): 45 to 352 s each on 16 vCPUs (AMD EPYC).", "a search for a fragment's poses with the learned potential PET-MAD (150 atoms): 2,524 s on 16 vCPUs (AMD EPYC).", "a search for a fragment's poses among spectators with the learned potential PET-MAD (195 atoms): 4,682 s on 16 vCPUs (AMD EPYC).", "r²SCAN+rVV10 single point on a slab in our DFT code, with a search for lower electronic states, 4 runs (155 to 195 atoms): 243 to 508 s each on 16 vCPUs (AMD EPYC, Intel Xeon).", "optB88-vdW single point on a slab in our DFT code, with a search for lower electronic states, 4 runs (155 to 195 atoms): 141 to 624 s each on 16 vCPUs (AMD EPYC, Intel Xeon).", "RPBE single point on a slab in our DFT code, with a search for lower electronic states, 4 runs (155 to 195 atoms): 56 to 135 s each on 16 vCPUs (AMD EPYC, Intel Xeon).", "rev-vdW-DF2 force constants of an adsorbate by finite differences in our DFT code, 7 runs (195 atoms): 1,107 to 2,564 s each on 16 vCPUs (AMD EPYC, Intel Xeon).", "rev-vdW-DF2 relaxation with a molecule's height held in our DFT code, with the learned potential PET-MAD choosing the steps, 2 runs (195 atoms): 355 to 1,266 s each on 16 vCPUs (Intel Xeon).", "a run of our DFT code that needed more memory, 2 runs (155 to 195 atoms): 215 to 225 s each on 16 vCPUs (AMD EPYC).", "rev-vdW-DF2 single point on a slab in our DFT code, with a search for lower electronic states, 2 runs (155 to 195 atoms): 238 to 275 s each on 32 vCPUs (AMD EPYC, Intel Xeon)."]}